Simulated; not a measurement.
{"formula": "Cu5MgO8", "space_group": "F-43m", "property": "magnetic ground state among collinear orders", "method": {"name": "r²SCAN", "program": "dft", "known_error": "On insulators without a U in our tests, it told rightly whether a magnet has a net moment or is an antiferromagnet in 124 of 135, missed measured ordered moments by 0.4 μB on average, and gave an order to 9 of 22 that really have none. Its competing phases and elements may have used one too. Put on one zero, their energies agreed within 0.13 meV per atom in nine of ten, but about one magnetic run in fifty ended in another state."}, "notes": ["The moments are spins alone, and a site's is that within a sphere whose radius is about 0.4 of its atom's shortest bond.", "A label such as Cu1 counts that element's sites, in the structure's order."], "caution": "Some of these results are doubtful; see the notes after them.", "structure": {"cell": {"a": 8.257}, "sites": [["Cu", "4a", 0, 0, 0], ["Cu", "16e", 0.6241, 0.6241, 0.6241], ["Mg", "4c", 0.25, 0.25, 0.25], ["O", "16e", 0.3863, 0.3863, 0.3863], ["O", "16e", 0.8651, 0.8651, 0.8651]], "relaxed_in": "r²SCAN", "starting_structure": "a calculated one from the Alexandria database"}, "values": {"magnetic_order": "antiferromagnetic", "kind_of_order_is_decided_in_this_method": true, "net_moment_μB_per_formula_unit": 0.0, "site_moments_μB": {"Cu1": [0.66, -0.66], "Cu2": [0.97, -0.97], "O1": [0.42, -0.42], "O2": [0.26, -0.26]}, "list_of_orders": [{"order": "the ground state's order (spins opposed in 1/3 of the Cu2–Cu2 pairs at 2.92 Å and 1/3 of the Cu1–Cu2 pairs at 3.42 Å)", "energy_meV_per_magnetic_atom": -28}, {"order": "spins opposed in 1/3 of the Cu2–Cu2 pairs at 2.92 Å and 2/3 of the Cu1–Cu2 pairs at 3.42 Å", "energy_meV_per_magnetic_atom": -7.8}, {"order": "parallel spins (1.0 μB on only 4/5 of the Cu)", "energy_meV_per_magnetic_atom": 0}]}, "ground_state": {"method": "r²SCAN", "program": "dft", "energy_above_hull_meV_per_atom": 31}, "notes_on_the_results": {"notes": ["By their coarse meshes of k-points, the list's energies can be several meV off.", "Spins are parallel out to 2.90 Å, and opposed in 2/3 of the Cu2–Cu2 pairs at 2.94 Å and in 1/3 of the Cu1–Cu2 pairs at 3.43 Å. The spins form (100) layers 1.0 to 2.1 Å apart, three up and three down.", "This is the lowest state found from 12 collinear starts. The list's distances and energies, per Cu, are from rougher runs with fewer k-points, on the structure relaxed from parallel spins. With the two compared states relaxed and with the full k-points, this state lies 39 meV per Cu below parallel spins. The list leaves out further states, from +12.0 up. In the list, the states at −7.8 and 0 are metals.", "In its magnetic order, a distortion strains the crystal by up to 2.6% and shifts atoms by up to 0.05 Å, which is averaged out in the structure that is given. Before that averaging, Cu2 has 6 O (1 at 1.94, 2 at 1.98 and 3 at 1.99 Å).", "Without a U, the gap in r²SCAN of a compound with moments on an open d shell can be several times too narrow."]}}